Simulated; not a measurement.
{"formula": "ZrZn2", "space_group": "Fd-3m", "property": "sound speeds, the Debye temperature, and rough estimates of the thermal conductivity", "method": {"name": "Christoffel's equation for sound, starting from the crystal as relaxed in r²SCAN", "program": "VASP 6.6.1", "run_in": "r²SCAN", "by_quantity": ["Debye temperature, longitudinal speed of sound, transverse speed of sound: r²SCAN, from the elastic constants"], "in_general": "The elastic constants, from strained cells in the ground state's own method, give the speeds and the Debye temperature. Cahill's model gives the conductivity of a glass, and Slack's formula a rough one for the crystal, with no scattering calculated and the anharmonicity guessed from Poisson's ratio. In our test on 51 measured crystals, with r²SCAN's elastic constants, Slack's was typically off by a factor of 2.6, either way. The ground state's own program gives the stresses. Our own scripts fit the elastic constants to them, and apply the published formulas."}, "structure": {"origin_choice": 2, "cell": {"a": 7.357}, "sites": [["Zr", "8a", 0.125, 0.125, 0.125], ["Zn", "16d", 0.5, 0.5, 0.5]], "relaxed_in": "r²SCAN", "starting_structure": "a measured one from the Crystallography Open Database"}, "values": {"longitudinal_sound_speed_of_a_polycrystal_in_km/s": 5.33, "shear_sound_speed_of_a_polycrystal_in_km/s": 3.13, "Debye_mean_of_the_sound_speeds_in_km/s": 3.47, "highest_sound_speed_in_any_direction_in_km/s": 5.37, "lowest_sound_speed_in_any_direction_in_km/s": 3.06, "acoustic_impedance_of_a_polycrystal_in_MRayl": 39.5, "Debye_temperature_from_the_elastic_constants_in_K": 405, "least_lattice_thermal_conductivity_at_300_K_by_Cahill's_model_in_W/(m_K)": 0.89, "lattice_thermal_conductivity_at_300_K_by_Slack's_formula_in_W/(m_K)": null}, "notes_on_the_results": {"notes": ["Sound, from the elastic constants by VASP's r²SCAN: in a polycrystal 5.33 km/s lengthwise and 3.13 in shear, from a bulk modulus of 114 GPa, a shear modulus of 72.7 GPa and a density of 7.41 g/cm³. Its acoustic impedance is 39.5 MRayl.", "The three waves' speeds in km/s are 5.28, 3.18 and 3.18 along a. Over all directions they range from 3.06 to 5.37.", "Debye temperature: 405 K, from a mean speed of 3.47 km/s, which is over the single crystal's directions and weights the slowest waves most.", "Cahill's model gives 0.89 W/(m K) at 300 K for the conductivity that its lattice would have as a glass, which is roughly the least that it could have.", "In r²SCAN it is a metal, whose electrons carry and scatter heat, so Slack's estimate is left out."]}, "run_times": {"this_calculation": ["The learned potential PET-OMat, finite-difference Hessian to precondition DFT's relaxation, 3 runs (6 atoms): 1 to 10 s each on 4 vCPUs (AMD EPYC), summing to 20 s.", "VASP, r²SCAN relaxation in a fixed cell for the elastic constants, 2 runs (6 atoms, 13×13×13 k-mesh, spin-polarised): 14 min (2 steps) and 30 min (3 steps) on 32 vCPUs.", "VASP, r²SCAN relaxation in a fixed cell for the elastic constants (6 atoms, 13×13×13 k-mesh, spin-polarised, 1 step): 4.0 min on 16 vCPUs (Intel Xeon).", "Together these used 24 vCPU-hours."]}}